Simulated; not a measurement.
{"formula": "Nb3Al", "space_group": "Pm-3n", "property": "relaxed structure and ground state", "method": {"name": "B3LYP", "program": "dft", "in_general": "The crystal is relaxed with density functional theory in a plane-wave PAW code, using B3LYP, a hybrid functional that was fitted to molecules, with a fifth of exact exchange, with spin. DFT starts from a learned potential's guess (PET-MAD or PET-OMat) where that lies near the starting structure, and from the starting structure too where the guess goes far. A few collinear magnetic orders are tried wherever a moment survives, and the relaxation keeps the starting symmetry unless such an order lowers it. All this is at 0 K, for perfectly ordered crystals, without zero-point energy, spin–orbit coupling, a Hubbard U or long-range dispersion forces. Here r²SCAN relaxes each crystal first and searches its magnetic orders. B3LYP then relaxes it again on a coarser k-mesh, and its energy is corrected to the usual mesh by the change that r²SCAN shows between the two. In HSE06, where we tested it, that leaves an error of about 2 meV per atom in an insulator, and up to 20 in a metal. Where both functionals give a crystal no moments and a gap of over 0.15 eV, and r²SCAN shows that the coarser mesh displaces its structure, that is corrected in the same way."}, "notes": ["B3LYP began from r²SCAN's result, and ran on a coarser k-mesh. Its energy is corrected to the usual mesh by the change that r²SCAN shows between the two, which in a metal leaves it uncertain by 5 to 20 meV per atom."], "values": {"volume_Å3_per_atom": 17.66, "density_g_per_cm3": 7.19, "formation_energy_eV_per_atom": -0.247, "band_gap_eV": 0.0, "magnetic_order": "none"}, "structure": {"cell": {"a": 5.208}, "sites": [["Nb", "6c", 0.25, 0, 0.5], ["Al", "2a", 0, 0, 0]], "relaxed_in": "B3LYP", "starting_structure": "a calculated one from the Materials Project", "before_relaxation": {"space_group": "Pm-3n", "cell": {"a": 5.207}, "sites": [["Nb", "6c", 0.25, 0, 0.5], ["Al", "2a", 0, 0, 0]]}}, "notes_on_the_results": {"notes": ["Relaxed Nb₃Al: space group Pm-3n, 8 atoms in the primitive cell, 17.66 Å³ per atom, 7.19 g/cm³", "Neighbours: Nb has 10 Nb (2 at 2.60 and 8 at 3.19 Å) and 4 Al at 2.91 Å. Al has 12 Nb at 2.91 Å [icosahedron].", "Formation energy: −0.247 eV per atom, from bcc Nb (space group Im-3m) and fcc Al (space group Fm-3m).", "Magnetism: no moments. No lower state with moments came from a search in r²SCAN, or from a start with high spins in B3LYP.", "r²SCAN had relaxed the crystal to 17.42 Å³ per atom.", "Band gap (B3LYP): none, so it is a metal."]}, "run_times": {"this_calculation": ["r²SCAN single point, 13 runs: from 5 s to 24 s (both of those: 8 atoms, 256 k-points, spin-polarised, light settings) on 4 vCPUs, summing to 2.3 min.", "r²SCAN relaxation, 2 runs (8 atoms, 7×7×7 k-mesh, spin-polarised, 4 steps): 13 to 19 s each on 4 vCPUs (Intel Xeon).", "B3LYP single point, 3 runs (8 atoms, 5×5×5 k-mesh): from 58 s to 66 s (spin-polarised) on 16 vCPUs, summing to 3.1 min.", "B3LYP relaxation (8 atoms, 5×5×5 k-mesh, 5 steps): 3.6 min on 16 vCPUs (Intel Xeon).", "Together these used 2.0 vCPU-hours."]}}